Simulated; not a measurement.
{"formula": "K3Dy2TmO6", "space_group": "C2/m", "property": "relaxed structure and formation energy", "method": {"name": "r²SCAN", "program": "our DFT code", "known_error": "On compounds of trivalent lanthanides with 4f in the core in our tests, it missed measured volumes by 1.5% and five formation enthalpies by 0.1 eV per atom on average. Its competing phases and elements may have used any of our builds. Put on one zero, their energies agreed within 0.13 meV per atom in nine of ten, but about one magnetic run in fifty ended in another state."}, "notes": ["A learned potential took the relaxation's first steps, and DFT finished it. No distortion of lower symmetry was looked for, except any that an order of spins or orbitals brings, so the crystal may be unstable against one.", "The hull is built from a list of measured and predicted phases of these elements, in the same method. Most of those were relaxed by a learned potential and then loosely by DFT, which in a few left the potential's cell as it was.", "A label such as K1 counts that element's sites, in the structure's order.", "The formation energy is relative to bcc K, hcp Dy (taken without spin, though weak 5d moments would lower that metal by about 20 meV per atom in r²SCAN with 4f frozen), hcp Tm (taken without spin, though weak 5d moments would lower that metal by about 25 meV per atom in r²SCAN with 4f frozen) and O₂ molecules.", "Our list of phases has no other structure of this formula, so none was compared.", "Dy and Tm are calculated as trivalent, with their 4f electrons held in the core, so those moments and levels are left out. Their PAW files are pslibrary's, regenerated with an added f projector that was set by agreement with VASP.", "Holding 4f in the core leaves false steps in formation energy from one lanthanide to the next. In our tests against measurement, and relative to La₂O₃, the sesquioxides in plain r²SCAN are bound too weakly by 0.4 eV for each Pr, 0.25 for Nd and 0.1 for Sm, and too strongly by up to 0.1 for Tb to Er and 0.2 for Tm. Gd's and Lu's, with 4f in the valence, are 0.15 and 0.2 too weak on that scale. The steps are smaller in alloys. The energy above the hull mostly cancels these steps. A frozen 4f shell overstates the lanthanides' contraction. In our r²SCAN tests against measured cells, insulators' volumes were typically 2% too large with Pr or Nd and 1 to 2% too small with Dy to Tm, against 0.5% too large with Y, La or Lu. Tm's empty 4f level may really lie below the conduction band, and narrow the gap.", "The gap in r²SCAN is usually too narrow, unless a real 4f level lies inside it."], "values": {"formation_energy_eV_per_atom": -3.058, "energy_above_hull_meV_per_atom": 1, "band_gap_eV": 4.53, "gap_is_direct": false, "least_direct_gap_eV": 4.65, "density_g_per_cm3": 6.21, "volume_Å3_per_atom": 15.76, "magnetic_order_without_4f_moments": "none", "dimensions_of_bonding": 3, "is_polar": false, "nearest_neighbours_Å": {"Tm–O": 2.27, "Dy–O": 2.3, "K–O": 2.77}, "neighbours": {"K1": "6 O (4 at 2.77 and 2 at 2.80 Å) [KO₆ octahedron, angles 75 to 105°]", "K2": "6 O (4 at 2.77 and 2 at 2.80 Å) [KO₆ octahedron, angles 75 to 104°]", "Dy": "6 O at 2.30 Å [DyO₆ octahedron, angles 82 to 97°]", "Tm": "6 O at 2.27 Å [TmO₆ octahedron, angles 83 to 97°]", "O1": "1 Tm at 2.27 Å, 2 Dy at 2.30 Å and 3 K (2 at 2.77 and 1 at 2.80 Å)", "O2": "1 Tm at 2.27 Å, 2 Dy at 2.30 Å and 3 K (2 at 2.77 and 1 at 2.80 Å)"}, "shortest_distances_of_other_pairs_Å": {"K–K": 3.42, "Dy–Dy": 3.43, "Dy–Tm": 3.43, "K–Tm": 3.67, "K–Dy": 3.67}, "lowest_mixture_of_other_formulas": [{"formula": "KDyO2", "space_group": "R-3m", "share_of_atoms": 0.667, "formation_energy_eV_per_atom": -3.037, "structure_is_from": "the Materials Project"}, {"formula": "KTmO2", "space_group": "R-3m", "share_of_atoms": 0.333, "formation_energy_eV_per_atom": -3.105, "structure_is_from": "the Materials Project"}], "energy_above_that_mixture_meV_per_atom": 1}, "structure": {"cell": {"a": 5.942, "b": 10.291, "c": 6.497, "beta": 107.75}, "sites": [["K", "2a", 0, 0, 0], ["K", "4g", 0, 0.3338, 0], ["Dy", "4h", 0, 0.1667, 0.5], ["Tm", "2d", 0, 0.5, 0.5], ["O", "4i", 0.2329, 0, 0.6852], ["O", "8j", 0.2262, 0.3356, 0.6853]], "relaxed_in": "r²SCAN", "before_relaxation": {"source": "a calculated one from the Alexandria database", "space_group": "C2/m", "cell": {"a": 5.998, "b": 10.389, "c": 6.566, "beta": 107.73}, "sites": [["K", "2a", 0, 0, 0], ["K", "4g", 0, 0.3337, 0], ["Dy", "4h", 0, 0.1667, 0.5], ["Tm", "2d", 0, 0.5, 0.5], ["O", "4i", 0.2323, 0, 0.6845], ["O", "8j", 0.2262, 0.3354, 0.6846]]}}, "notes_on_the_results": {"notes": ["Through its 6 O, Dy shares edges with 3 Dy and 3 Tm. Through its 6 O, Tm shares edges with 6 Dy. That count leaves out K.", "No moments survive from a start with parallel spins.", "The band gap is indirect, from Γ to the zone-boundary point k = (0, 1, 0). The least direct gap lies at the zone-boundary point k = (0.5, 0.5, −0.5). Here k is in the reciprocal axes of the conventional cell."]}, "run_times": {"relaxation_and_ground_state": ["The learned potential PET-OMat, first guess at the structure, which DFT may not use (12 atoms): 12 s on 4 vCPUs (AMD EPYC).", "Our DFT code, r²SCAN single point, 2 runs (12 atoms): 27 s (48 k-points, spin-polarised) and 36 s (200 k-points) on 4 vCPUs (Intel Xeon).", "Our DFT code, r²SCAN relaxation (12 atoms, 48 k-points, 5 steps): 23 s on 4 vCPUs (Intel Xeon).", "Our DFT code, r²SCAN single point with band energies (12 atoms, 48 k-points, bands at 118 k-points): 5 s on 16 vCPUs (AMD EPYC).", "Our DFT code, r²SCAN single point with band energies, 2 runs (12 atoms, 48 k-points): 20 s (bands at 27 k-points) and 21 s (bands at 63 k-points) on 4 vCPUs (Intel Xeon).", "Together these used 11 vCPU-minutes."]}}